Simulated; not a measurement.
{"formula": "CsErGeSe3", "space_group": "P2_1/m", "property": "electric field gradients and quadrupole couplings", "method": {"name": "r²SCAN+rVV10", "program": "our DFT code", "known_error": "In our tests on 74 crystals, 83 quadrupole couplings of various elements lay typically 10% from the measured ones, and within 25% four times in five, though small ones can be far off."}, "notes": ["The gradients are for atoms at rest. Vzz is the tensor's principal value of largest size. A coupling is the size of eQVzz/h, for the isotope's tabulated quadrupole moment Q (Stone, IAEA, INDC(NDS)-0833, 2021). A site's number counts its element's sites in the structure's order.", "Any hyperfine field from the 4f moments of Er is left out.", "The remaining notes are on the crystal's structure and ground state.", "Er is calculated as trivalent, with its 4f electrons held in the core, so their moment and levels are left out. Its PAW file is pslibrary's, regenerated with an added f projector that was set by agreement with VASP.", "The gap in r²SCAN+rVV10 is typically 20 to 30% too narrow, by our tests."], "values": {"sites": {"Cs": {"Vzz_1e21_V_per_m2": -8.08, "asymmetry": 0.62, "Vzz_axis": "at 40° to its shortest bond (to Se)", "isotope": "133Cs", "quadrupole_coupling_size_MHz": 0.67, "highest_NQR_line_MHz": 0.138}, "Er": {"Vzz_1e21_V_per_m2": null}, "Ge": {"Vzz_1e21_V_per_m2": -8.42, "asymmetry": 0.31, "isotope": "73Ge", "quadrupole_coupling_size_MHz": 39.9, "highest_NQR_line_MHz": 6.59}, "Se1": {"Vzz_1e21_V_per_m2": 25.5, "asymmetry": 0.08}, "Se2": {"Vzz_1e21_V_per_m2": 1.59, "asymmetry": 0.78}, "Se3": {"Vzz_1e21_V_per_m2": -20.5, "asymmetry": 0.77}}}, "structure": {"cell": {"a": 9.054, "b": 4.009, "c": 11.356, "beta": 112.92}, "sites": [["Cs", "2e", 0.2299, 0.25, 0.2759], ["Er", "2e", 0.6303, 0.25, 0.156], ["Ge", "2e", 0.1262, 0.25, 0.5578], ["Se", "2e", 0.1266, 0.25, 0.773], ["Se", "2e", 0.6029, 0.25, 0.9027], ["Se", "2e", 0.6753, 0.25, 0.4196]], "relaxed_in": "r²SCAN+rVV10", "starting_structure": "a calculated one from the Alexandria database"}, "ground_state": {"method": "r²SCAN+rVV10", "program": "our DFT code", "energy_above_hull_meV_per_atom": 18, "magnetic_order_without_4f_moments": "none"}, "notes_on_the_results": {"notes": ["In 10²¹ V/m², Vzz comes out as +1.24 (asymmetry 0.32) at Er. That isn't given as a value, since the 4f electrons are frozen as a round shell, which leaves out their own gradient."]}, "run_times": {"this_property": ["Our DFT code, r²SCAN+rVV10 single point with electric field gradients (12 atoms, 120 k-points): 20 s on 16 vCPUs (Intel Xeon)."]}}